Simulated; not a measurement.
{"formula": "Rb3Li2F6", "space_group": "Fmmm", "property": "magnetic ordering temperature, exchange couplings and magnons", "method": {"name": "r²SCAN linear response, with a classical Monte Carlo", "program": "The DFT code and UppASD 6.0.2"}, "notes": ["These values belong to the calculated collinear order, which may well not be the real one, and another order would have others.", "The spins are turned slightly, with all the electrons free to relax, and the energy is mapped on E = −Σ J e·e over pairs of unit vectors, so a positive J favours parallel spins.", "The Curie–Weiss temperature is much rougher than an ordering temperature, and can have the wrong sign where couplings compete.", "A coupling's neighbours are the number of such pairs that an atom of its first site has, on average.", "An element's sites are numbered as they come in the structure.", "The remaining notes are on the crystal's structure and ground state.", "r²SCAN can give a metal moments that are too large, or that the real one lacks, and can choose the wrong order."], "caution": "Some of these results are doubtful; see the notes after them.", "values": {"curie_temperature_K": null, "mean_field_temperature_K": 251, "curie_weiss_temperature_K": 251, "model_keeps_the_order": true, "magnon_bandwidth_meV": 1020, "spin_wave_stiffness_meV_Å2": 114, "exchange_stiffness_pJ_per_m": 0.26, "mean_spins_with_what_they_induce_μB": {"F2": 0.25}, "chief_couplings": [{"pair": "F2–F2", "distance_Å": 2.72, "neighbours": 2, "J_meV": 30.0}, {"pair": "F2–F2", "distance_Å": 2.88, "neighbours": 2, "J_meV": 1.9}, {"pair": "F2–F2", "distance_Å": 3.96, "neighbours": 4, "J_meV": -0.5}, {"pair": "F2–F2", "distance_Å": 3.99, "neighbours": 1, "J_meV": -0.02}, {"pair": "F2–F2", "distance_Å": 5.44, "neighbours": 2, "J_meV": 1.8}, {"pair": "F2–F2", "distance_Å": 7.34, "neighbours": 5, "J_meV": -0.01}]}, "structure": {"cell": {"a": 5.437, "b": 5.767, "c": 22.647}, "sites": [["Rb", "4a", 0, 0, 0], ["Rb", "8i", 0, 0, 0.1838], ["Li", "8i", 0, 0, 0.3919], ["F", "8i", 0, 0, 0.3097], ["F", "16j", 0.25, 0.25, 0.0882]], "relaxed_in": "r²SCAN", "starting_structure": "a calculated one from the Alexandria database"}, "ground_state": {"method": "r²SCAN", "program": "dft", "energy_above_hull_meV_per_atom": 49, "magnetic_order": "ferromagnetic", "kind_of_order_is_decided_in_this_method": false}, "notes_on_the_results": {"notes": ["No d or f shell in it has a moment of over 0.25 μB, so the model takes the atoms with the largest moments for its spins. Such moments needn't act as rigid spins, so its temperatures may be far off.", "An oxide or a halide without a gap is often a false metal, whose couplings can be far from the real crystal's.", "In this calculation it is a metal.", "All of one atom's couplings add up to: F2 +64.8 meV. The model fades them out between 12 and 24 Å, and each sum is of the faded ones, though the chief couplings are given whole.", "In the model this order is stable against every small turn, so no spiral, canting or other order lies lower.", "In a classical Monte Carlo (UppASD) it orders at 48 K, against 251 K in mean field. In two directions or three the order has next to no stiffness against a slow twist, since its couplings are weak there, or cancel. The Monte Carlo's figure then rests on what little holds the order together, and on the shape of the sample that was simulated, so it isn't given as a value. Whether and where the real crystal orders would also depend on quantum fluctuations and on the anisotropy, which is left out.", "The magnons are from linear spin-wave theory without anisotropy. Their stiffness is the geometric mean of three principal values that run from 10 to 1900 meV Å². The higher magnons would be broadened by the electrons' spin flips. The model holds these small moments at a fixed size, so its magnons may be far off.", "The response is on a k-mesh of 324 points, with a smearing of 0.1 eV.", "A metal's distant couplings converge slowly. In our test on 142 metals of up to 16 atoms, by the force theorem, a k-mesh 1.5 times as fine, with the couplings faded out by 36 Å, changed the mean-field temperature by a median 1%. It changed those stiffnesses and magnon speeds that we would give as values by a median 3%, and one in ten by over 14%, and it reversed the order's stability against small turns in 9 of the metals.", "The remaining notes are on the crystal's structure and ground state.", "The crystal's relaxation began in space group I4/mmm with 11 atoms in the primitive cell, and didn't keep that symmetry.", "The magnetic order is undecided, since the lowest states are too close to rank with confidence.", "The ground state's Fermi level lies about 0.3 eV below a gap of about 6.5 eV, with 1 hole between them for every 11 atoms. The crystal's carriers and moments are those of holes in its anions' p bands. A functional without exact exchange spreads such holes too far, and so can a hybrid on the same symmetric structure. A real crystal would probably trap them, on single anions or in bonds between two, and not be a magnetic metal."]}, "run_times": {"this_property": ["r²SCAN single point (22 atoms, 48 k-points, spin-polarised, light settings): 31 s on 4 vCPUs (Intel Xeon).", "r²SCAN single point with exchange couplings (22 atoms, 324 k-points, spin-polarised): 30 min on 8 vCPUs (Intel Xeon).", "UppASD, classical Heisenberg Monte Carlo temperature scan with the model's ground state and spin waves (8 spins and 5,224 couplings per cell, supercells of some thousands of spins): 7.8 min on 2 vCPUs (AMD EPYC).", "Together these used 4.2 vCPU-hours."]}}